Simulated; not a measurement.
{"formula": "Ta2VPtN", "space_group": "P4/mmm", "property": "relaxed structure and formation energy", "method": {"name": "r²SCAN", "program": "dft", "known_error": "On magnetic metals in our tests, it missed measured formation enthalpies by 0.08 eV per atom and volumes by 2% on average. Its competing phases and elements may have used any of our builds. Put on one zero, their energies agreed within 0.13 meV per atom in nine of ten, but about one magnetic run in fifty ended in another state."}, "notes": ["A learned potential took the relaxation's first steps, and DFT finished it. No distortion of lower symmetry was looked for, except any that an order of spins or orbitals brings, so the crystal may be unstable against one.", "The values with spin–orbit coupling rest on a further run, with no atom moved and the spins started along c. All the others leave it out.", "The hull is built from a list of measured and predicted phases of these elements, in the same method. Most of those were relaxed by a learned potential and then loosely by DFT, which in a few left the potential's cell as it was.", "In our tests the cohesive energies of 22 transition metals missed by 0.4 eV per atom on average, and a compound carries its elements' errors in proportion.", "The states at the Fermi level are averaged over about 0.1 eV.", "The formation energy is relative to bcc Ta, bcc V, fcc Pt and N₂ molecules.", "Our list of phases has no other structure of this formula, so none was compared.", "r²SCAN can give a metal moments that are too large, or that the real one lacks, and can choose the wrong order."], "values": {"formation_energy_eV_per_atom": -0.861, "energy_above_hull_meV_per_atom": 54, "cohesive_energy_eV_per_atom": 7.07, "band_gap_eV": 0.0, "states_at_fermi_level_per_eV_per_atom": 0.52, "unenhanced_sommerfeld_coefficient_mJ_per_K2_per_mol_of_atoms": 1.22, "density_g_per_cm3": 14.73, "volume_Å3_per_atom": 14.03, "magnetic_order": "antiferromagnetic", "kind_of_order_is_decided_in_this_method": true, "net_moment_μB_per_formula_unit": 0.0, "formation_energy_with_spin_orbit_eV_per_atom": -0.864, "band_gap_with_spin_orbit_eV": 0.0, "states_at_fermi_level_with_spin_orbit_per_eV_per_atom": 0.54, "dimensions_of_bonding": 3, "is_polar": false, "nearest_neighbours_Å": {"V–N": 2.0, "Ta–N": 2.1, "Ta–Pt": 2.89}, "neighbours": {"Ta": "2 N at 2.10 Å (180° apart), 4 V at 2.89 Å, 4 Pt at 2.89 Å and 4 Ta at 2.96 Å", "V": "2 N at 2.00 Å (180° apart), 8 Ta at 2.89 Å and 4 Pt at 2.96 Å", "Pt": "8 Ta at 2.89 Å and 4 V at 2.96 Å [cuboctahedron]", "N": "2 V at 2.00 Å and 4 Ta at 2.10 Å [NV₂Ta₄ octahedron]"}, "shortest_distances_of_other_pairs_Å": {"V–V": 3.99, "Pt–Pt": 3.99}, "lowest_mixture_of_other_formulas": [{"formula": "TaPt", "space_group": "P4/mmm", "share_of_atoms": 0.4, "formation_energy_eV_per_atom": -0.69, "structure_is_by_analogy": true}, {"formula": "Ta2N", "space_group": "P-31m", "share_of_atoms": 0.3, "formation_energy_eV_per_atom": -1.035, "structure_is_from": "the Materials Project"}, {"formula": "V2N", "space_group": "P-31m", "share_of_atoms": 0.3, "formation_energy_eV_per_atom": -1.094, "structure_is_from": "the Materials Project"}], "energy_above_that_mixture_meV_per_atom": 54}, "structure": {"cell": {"a": 4.191, "c": 3.992}, "sites": [["Ta", "2e", 0, 0.5, 0.5], ["V", "1a", 0, 0, 0], ["Pt", "1c", 0.5, 0.5, 0], ["N", "1b", 0, 0, 0.5]], "relaxed_in": "r²SCAN", "before_relaxation": {"source": "a calculated one from the Alexandria database", "space_group": "P4/mmm", "cell": {"a": 4.253, "c": 3.905}, "sites": [["Ta", "2e", 0, 0.5, 0.5], ["V", "1a", 0, 0, 0], ["Pt", "1c", 0.5, 0.5, 0], ["N", "1b", 0, 0, 0.5]]}}, "run_times": {"relaxation_and_ground_state": ["The learned potential PET-OMat, first guess at the structure, which DFT may not use (5 atoms): 9 s on 4 vCPUs (Intel Xeon).", "r²SCAN single point, 9 runs: from 5 s (5 atoms, 432 k-points, light settings) to 16 s (10 atoms, 216 k-points, spin-polarised, light settings) on 4 vCPUs (AMD EPYC), summing to 77 s.", "r²SCAN single point (10 atoms, 648 k-points, spin-polarised): 12 s on 16 vCPUs (AMD EPYC).", "r²SCAN relaxation, 2 runs (5 atoms, 588 k-points): 9 s (6 steps) and 30 s (spin-polarised, 9 steps) on 4 vCPUs (AMD EPYC).", "r²SCAN relaxation, 3 runs (spin-polarised, 4 steps): from 10 s (10 atoms, 294 k-points) to 20 s (10 atoms, 648 k-points) on 16 vCPUs (AMD EPYC), summing to 42 s.", "r²SCAN single point with band energies (10 atoms, 648 k-points, bands at 160 k-points, spin-polarised): 17 s on 16 vCPUs (AMD EPYC).", "r²SCAN single point with density of states (10 atoms, 128 k-points, 1,024-point k-mesh for the density of states, spin-polarised): 12 s on 16 vCPUs (AMD EPYC).", "r²SCAN+SOC single point with density of states (10 atoms, 128 k-points, 1,024-point k-mesh for the density of states): 28 s on 16 vCPUs (AMD EPYC).", "Together these used 38 vCPU-minutes."]}}